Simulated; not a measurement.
{"property": "core-level binding energies and their shifts (XPS)", "molecule": "TiCp2Me2", "molecule_name": "bis(cyclopentadienyl)dimethyltitanium", "structure_from": "One conformer of a single free molecule, which r²SCAN+rVV10 in our DFT code relaxed from the learned potential OrbMol's. Some such vapours are largely dimers, and some of these compounds may never have been made.", "series": ["Core levels of compounds of Ti, as free molecules, changing the ligands", "Core levels of the compounds MCp2Me2, as free molecules, changing the central atom M"], "definition": "A binding energy is the energy that takes one electron out of that atom's core shell, with the other electrons relaxed and the nuclei held, as in the main line of an X-ray photoelectron spectrum (XPS). It counts from the vacuum level. A shift is this line less the other, so that a positive one is a higher binding energy. Its initial-state part is the change in the depth of the shell's Kohn–Sham level without a hole, and its final-state part is the rest, which is negative where the hole is better screened. Satellites, multiplets and vibrations are left out.", "method": "Plane-wave PAW DFT in VASP 6.6.1, in r²SCAN, HSE06, RPBE and PBEsol, all on that one structure, with a cutoff of 450 eV, real-space projectors, Gaussian smearing of 0.05 eV and a cube 17 Å wide, with the Coulomb kernel cut off. The PAW files are Ti_sv, C and H. Each energy is the difference of two self-consistent total energies, with and without the hole (ΔSCF). The hole is spherical and has no spin, and the rest of the core is frozen. The runs have no spin. The electron leaves the molecule. With a hole the bands' fillings are held, with few or no empty bands, so VASP's warnings of too few bands and of their order are expected. The energy is minimised until a step gains under 3 meV, or for at most 40 steps (twice, if those still gain over 30), in PBEsol from the ground state's orbitals, and then in each other functional from the last one's. That aims at the state which grows out of the ground state, though where the hole pulls an empty level down, electrons can drift into it. Charges are Bader's, from critic2, and count the hole's own. They're only a rough guide to a shift, since a hole makes its atom's basin swell, and the border between two atoms of one element moves easily.", "scale": "The calculation gives only differences, so each functional is made to match one measured line of each element, which no shift depends on: Ti 2p3/2 at 453.8 eV from the Fermi level in titanium (as given by the X-Ray Data Booklet), with HSE06 made to match r²SCAN on TiCl4 gas instead; C 1s at 290.84 eV in CH4 gas (as given by Wang and Chong, 2025). ", "known_errors": "Our lab check was on free molecules. r²SCAN missed 90 measured shifts between two gases or two atoms of one by 0.14 eV on average, or 7% of their mean size (HSE06 by 0.16 eV, RPBE by 0.21 eV and PBEsol by 0.17 eV), and by 0.8 at most, and had the right sign in 86 of the 86 of 0.2 eV or more. That met our own marks. A transition metal's own line in a compound is less sure: r²SCAN missed 6 measured shifts of Ti, Cr, Fe and Co between gases by 0.45 eV on average, or 18% (HSE06 by 0.30 eV). The scale of Ti is set in a metallic crystal, and carries over to other materials less well. On such scales r²SCAN's binding energies of gases were off from measurements by -0.1 to +0.1 eV for Sn, -1.2 to -0.3 eV for Ti, -1.1 to -0.3 eV for Cr, +0.3 to +0.4 eV for Fe and +0.2 to +0.9 eV for Co (at most 0.3%), and no other element was tested. A distance between such a line and another element's has that error too, and shifts between like compounds should be surer. On the molecules by which we chose the PAW files, r²SCAN's shifts differed on average from those of all-electron PySCF, whose whole core relaxes, by 0.09 eV for Ti (3%; 3 molecules; 0.10 eV in the final-state part alone) and 0.05 eV for C (1%; 10 molecules; 0.03 eV in the final-state part alone). A line also depends on its structure: bonds 0.02 Å shorter moved one molecule's Hf 4f by 0.22 eV.", "lines": [{"line": "Ti 2p3/2", "atom": "Ti1", "which_is": "Ti bonded to 12 C", "atoms_like_it_with_itself": 1, "bond_lengths_ang": {"C": "2.16 to 2.43"}, "binding_energy_eV": {"r²SCAN": 461.07, "HSE06": 460.7, "RPBE": 460.94, "PBEsol": 460.99}, "shifts": [{"from": "free TiCl4's Ti bonded to 4 Cl", "eV": {"r²SCAN": -3.89, "HSE06": -4.25, "RPBE": -3.65, "PBEsol": -3.56}, "initial-state_part_in_r²SCAN_eV": -3.17, "final-state_part_in_r²SCAN_eV": -0.72}], "in_r²SCAN": {"bader_charge_without_and_with_the_hole_e": [1.78, 1.46]}}, {"line": "C 1s", "atom": "C2", "which_is": "C bonded to H, 2 C and Ti", "atoms_like_it_with_itself": 10, "bond_lengths_ang": {"H": [1.08], "C": [1.41, 1.42], "Ti": [2.38]}, "binding_energy_eV": {"r²SCAN": 290.05, "HSE06": 290.11, "RPBE": 289.97, "PBEsol": 290.16}, "shifts": [{"from": "free CH4's C bonded to 4 H", "eV": {"r²SCAN": -0.79, "HSE06": -0.73, "RPBE": -0.87, "PBEsol": -0.68}, "initial-state_part_in_r²SCAN_eV": 0.89, "final-state_part_in_r²SCAN_eV": -1.68}], "in_r²SCAN": {"bader_charge_without_and_with_the_hole_e": [-0.16, -1.27], "range_of_the_like_atoms'_initial-state_shifts_from_this_one_eV": [-0.09, 0.01]}}, {"line": "C 1s", "atom": "C3", "which_is": "C bonded to 3 H and Ti", "atoms_like_it_with_itself": 2, "bond_lengths_ang": {"H": [1.09, 1.09, 1.09], "Ti": [2.16]}, "binding_energy_eV": {"r²SCAN": 288.34, "HSE06": 288.35, "RPBE": 288.31, "PBEsol": 288.47}, "shifts": [{"from": "free CH4's C bonded to 4 H", "eV": {"r²SCAN": -2.5, "HSE06": -2.49, "RPBE": -2.53, "PBEsol": -2.37}, "initial-state_part_in_r²SCAN_eV": -0.8, "final-state_part_in_r²SCAN_eV": -1.7}], "in_r²SCAN": {"bader_charge_without_and_with_the_hole_e": [-0.39, -1.19]}}], "agreement_of_the_functionals": {"shifts_whose_sign_they_agree_on": 3, "shifts_whose_sign_they_disagree_on": 0, "their_mean_span": "0.35 eV, or 15% of the shifts' mean size"}, "structure": {"about": "In Å. The atoms with lines are numbered.", "atoms": ["Ti1 0.00 0.00 0.00", "C2 -0.64 1.80 -1.42", "C3 -1.77 -0.40 1.17", "C -1.76 0.96 -1.34", "C -1.43 -0.27 -1.94", "C -0.10 -0.19 -2.41", "C 0.40 1.09 -2.08", "H -2.70 1.20 -0.88", "H -2.06 -1.14 -1.99", "H 0.45 -0.98 -2.89", "H 1.38 1.47 -2.31", "H -0.58 2.82 -1.06", "C 1.15 -0.24 2.12", "C 2.13 -0.29 1.11", "C 2.13 0.96 0.45", "C 1.17 1.79 1.07", "C 0.56 1.04 2.10", "H 0.87 -1.05 2.77", "H 2.74 -1.14 0.86", "H 2.78 1.24 -0.37", "H 0.94 2.81 0.81", "H -0.23 1.38 2.75", "C 0.41 -2.10 -0.29", "H 0.54 -2.58 0.68", "H 1.31 -2.29 -0.88", "H -0.43 -2.57 -0.81", "H -1.50 -0.98 2.06", "H -2.47 -0.98 0.57", "H -2.28 0.50 1.51"]}, "run_times": ["the ground state of a molecule in VASP, in PBEsol and then RPBE and then r²SCAN and then HSE06 (29 atoms): 371 s on 16 vCPUs (AMD EPYC).", "a core hole of a molecule in VASP, in PBEsol and then RPBE and then r²SCAN and then HSE06, 3 runs (29 atoms): 207 to 345 s each on 16 vCPUs (AMD EPYC, Intel Xeon)."]}